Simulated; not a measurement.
{"formula": "MgHfNi2Bi2", "space_group": "I-42d", "property": "band gap under pressure", "method": {"name": "r²SCAN, from cells of slightly less and more volume with the shape and atoms relaxed, at 0 K", "program": "dft", "known_error": "In our tests of r²SCAN on nine mostly stiff crystals without moments, the gap's dE/d ln V was on average 1.0 eV from the measured one and its dE/dP 7 meV per GPa, though a soft crystal's error per GPa can be many times that."}, "notes": ["The remaining notes are on the crystal's structure and ground state.", "The ground state's two gaps alone don't show whether spin–orbit coupling has inverted the bands.", "Without spin–orbit coupling, the gap in r²SCAN of a compound of Pb, Bi or Po can be far wider than the real one, as it is in PbTe and Bi₂Te₃."], "caution": "Some of these results are doubtful; see the notes after them.", "structure": {"cell": {"a": 6.198, "c": 12.408}, "sites": [["Mg", "4a", 0, 0, 0], ["Hf", "4b", 0, 0, 0.5], ["Ni", "8d", 0.2671, 0.25, 0.125], ["Bi", "8c", 0, 0, 0.2448]], "relaxed_in": "r²SCAN", "starting_structure": "a calculated one from the Open Quantum Materials Database"}, "values": {"gap_slope_with_pressure_meV_per_GPa": null, "gap_slope_with_log_volume_eV": null, "least_direct_gap_slope_with_log_volume_eV": null, "hydrostatic_bulk_modulus_GPa": 99.0}, "ground_state": {"method": "r²SCAN", "program": "dft", "energy_above_hull_meV_per_atom": 0, "band_gap_eV": 0.19, "band_gap_with_spin_orbit_eV": 0.21, "magnetic_order": "none"}, "notes_on_the_results": {"notes": ["With 1% less and more volume (steps of 0.01 in ln V), and the shape and atoms relaxed, the pressure changes by +1.01 and −0.97 GPa, which is a bulk modulus of 99.0 GPa. Each 1% of volume changes a by 0.33% and c by 0.34%.", "The r²SCAN gap changes by +4 meV when squeezed and by −27 meV when stretched. Those make no single slope. The squeezed side alone gives a dE/d ln V of −0.39 eV and the stretched side −2.70, and neither counts as a result.", "The least direct gap changes by +21 meV when squeezed and by −74 meV when stretched. Those make no single slope. The squeezed side alone gives a dE/d ln V of −2.14 eV and the stretched side −7.37, and neither counts as a result.", "Spin–orbit coupling may invert the bands, and these values, which leave it out, could then be far off."]}, "run_times": {"this_property": ["r²SCAN relaxation in a fixed cell, 5 runs (12 atoms, 144 k-points): from 8 s (1 step) to 18 s (4 steps) on 16 vCPUs (AMD EPYC), summing to 66 s.", "r²SCAN single point with band energies, 3 runs (12 atoms, 5×5×5 k-mesh): from 59 s (bands at 63 k-points) to 60 s (bands at 62 k-points) on 4 vCPUs (AMD EPYC), summing to 3.0 min.", "Together these used 30 vCPU-minutes."]}}